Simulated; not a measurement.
{"formula": "Sr3SbO6", "space_group": "R-3", "property": "band gap", "method": {"name": "HSE06, without phonons or spin–orbit coupling", "program": "dft", "known_error": "We have no test on such magnets, and in our tests on 44 magnetic insulators of 3d metals HSE06 missed the measured gap by 0.7 eV on average."}, "notes": ["The least direct gap is taken within one spin.", "HSE06's band edges were sought on its k-mesh, at points where the ground state's bands lie at or near their edges, and where its own levels pointed to a narrower gap. So a place that symmetry doesn't fix is usually taken from those bands, and is only rough.", "HSE06 with spin–orbit coupling isn't set up here for magnets.", "Spin–orbit coupling, which is left out, may change this gap.", "Coordinates of k are in the reciprocal axes of the conventional cell.", "The remaining notes are on the crystal's structure and ground state.", "r²SCAN can give a metal moments that are too large, or that the real one lacks, and can choose the wrong order."], "caution": "The crystal's structure or ground state is in some doubt; see the notes after the results.", "structure": {"cell": {"a": 6.107, "c": 14.36}, "sites": [["Sr", "3a", 0, 0, 0], ["Sr", "6c", 0, 0, 0.2654], ["Sb", "3b", 0, 0, 0.5], ["O", "18f", 0.0474, 0.284, 0.5808]], "relaxed_in": "r²SCAN", "starting_structure": "a calculated one from the Alexandria database"}, "values": {"band_gap_eV": 0.55, "gap_type": "indirect", "valence_top_at": "zone-boundary point k = (0, 0, 1.5)", "conduction_bottom_at": "Γ", "least_direct_gap_eV": 0.66, "least_direct_gap_at": "near k = (0.38, −0.33, 1)", "band_gap_with_spin_orbit_eV": null, "sizes_of_the_largest_moments_within_atomic_spheres_μB": {"O": 0.16}}, "ground_state": {"method": "r²SCAN", "program": "dft", "energy_above_hull_meV_per_atom": 82, "band_gap_eV": 0.0, "band_gap_with_spin_orbit_eV": 0.0, "magnetic_order": "ferromagnetic", "kind_of_order_is_decided_in_this_method": false}, "notes_on_the_results": {"notes": ["Both edges belong to the minority spin.", "The structure was relaxed as a metal's, since r²SCAN leaves it no gap.", "The remaining notes are on the crystal's structure and ground state.", "The magnetic order is undecided, since a rougher run with opposed spins, which are slight within the atomic spheres, ended near or below parallel spins and wasn't followed up.", "The crystal's carriers and moments are those of holes in its anions' p bands. A functional without exact exchange spreads such holes too far, and so can a hybrid on the same symmetric structure. A real crystal would probably trap them, on single anions or in bonds between two, and not be a magnetic metal."]}, "run_times": {"this_property": ["HSE06 single point with band energies, 2 runs (10 atoms, 98 k-points, spin-polarised): 36 s (bands at 18 k-points) and 45 s (bands at 7 k-points) on 16 vCPUs (Intel Xeon)."]}}